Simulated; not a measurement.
{"material": "amorphous SiO₂/largely crystalline HfO₂ with an oxide layer of Mo, at 10.9×10¹⁴ cations/cm²", "family": "thinner and thicker dipole layers between amorphous silica and largely crystalline hafnia", "design": {"dopant": "Mo", "codopant": null, "share": 50, "cations": 12}, "added_cations_1e14_per_cm2": {"Mo": 10.88}, "method": "Learned potentials made this structure. NEP89 quenched the two films, and PET-MAD relaxed them, and then, with every mass set to 25 u, melted the middle of the stack at 5000 K, held it at 3200 K for 4.5 ps, cooled it to 1400 K in 9 ps and then to 100 K, and relaxed it. r²SCAN at 500 eV (PAW, Γ point, dipole correction) then relaxed it for up to 12 steps, towards 0.12 eV/Å. Atoms tagged 0 stayed where the potentials put them, and those tagged 2 moved as one body. The undoped stacks' and crystalline oxides' values were calculated beforehand in the DFT code, with the same PAW files. A threshold shift is the vacuum step of a blank, which is the same stack with a layer of HfO₂, less this stack's. The blank's layer has as many cations as this one. What HSE06 adds to the blank is taken from a blank with eight. No cell was tested for whether bonds still join the silica to the hafnia.", "check_against_measurements": "At this dose the method failed its check. With La, Al and Y, mean shifts from the blank were 0.37 V off, where predicting no shift gives 0.29, though the three came out in the measured order. From the stack with no layer, which wasn't the check's zero, they were 0.20 V off. The measured values were interpolated or scaled from other doses, and the other elements and quantities are unchecked at this one. No measured shift was compared for Mo.", "limits": "There is no silicon channel, gate metal or fixed charge, and the layer was put at the interface by hand. The potentials have no explicit long-range electrostatics. PET-MAD's energies favour large dipoles more than r²SCAN's do, so it probably exaggerates differences between layers. The slab's free faces can set its gap. The melt's height is fixed by an assumed volume for each oxide, which the added thickness mostly repeats.", "note": "This is one small glass. Its step scatters from glass to glass by 0.6 to 1.2 V, depending on the layer, so only the mean of many is a prediction. A state's shares are as the DFT code divides it among the atoms, and another division would give other shares.", "zero_of_the_shifts": "The blank only adds HfO₂ to HfO₂, which should shift nothing, yet its vacuum step lies 0.41 ± 0.05 V from that of the stack with no layer, for an unknown cause. So the zero of these shifts is unsure by about that much, and those from the blank were mostly more negative than the measured ones.", "threshold_shift_of_all_cells_V": {"mean": -0.455, "standard_error": 0.092, "cells": 126, "mean_from_the_stack_with_no_layer": -0.041}, "r2SCAN": {"vacuum_step_hafnia_less_silica_eV": -2.079, "slab_gap_eV": 1.94, "highest_filled_state_shares": {"O": 0.97, "Si": 0.0, "Hf": 0.01, "Mo": 0.02}, "lowest_empty_state_shares": {"O": 0.37, "Si": 0.01, "Hf": 0.01, "Mo": 0.62}, "threshold_shift_V": 0.132, "largest_force_left_eV_per_angstrom": 0.197, "dopants": {"Mo": {"effective_coordination_number": 4.08, "oxygen_bond_angstrom": 1.799, "share_of_its_oxygens_on_Si": 0.13, "share_of_its_oxygens_on_Hf": 0.35}}, "Si_O_Si_bridges": 45, "oxygens_on_one_Si": 6, "O_O_bonds": 0}, "structure_from_the_learned_potentials": {"cell_angstrom": [10.5, 10.5, 33.0], "elements": "O O O O O Si O Si O O O O Si O Si O Si O Si O O O O Si O Si Si Si O Si O O O Si O Si Si O Si Si O O Si O O Si O Si O O O O O O O Si Si O O O O Si O O O O O O Si O O Si O O O O Hf O Hf Hf Hf Hf O O O O O O O Hf O O O O O O Hf O Hf Hf O O O O O O Hf O O O O Hf O Hf O O O Hf O Hf O O O O Hf O O O O O Hf Hf Hf O O Hf Hf O O Hf O Hf Hf Hf O O O Mo O Mo O O Mo O O O O O O Mo Mo O O O Mo O O O O O O Mo O Mo O O O O O O Mo O Mo O Mo O O O Mo O O O", "tags": "111010001010100110011111111010010001111111010010001100111010000001000010112111222221212221211121221211112122112121212222221122122212111112112112111111111111111111111111111111111111111111111111", "positions_angstrom": [[4.066, 1.979, 10.214], [2.846, 7.527, 9.81], [5.124, 6.504, 11.079], [7.817, 4.798, 8.038], [9.956, 3.837, 12.223], [1.522, 1.25, 6.287], [5.402, 3.393, 7.781], [4.64, 0.647, 6.418], [7.856, 7.204, 18.031], [2.52, 8.545, 5.467], [3.784, 4.857, 9.751], [1.077, 5.396, 6.768], [4.378, 0.53, 9.494], [9.558, 6.74, 7.999], [8.636, 4.002, 6.882], [9.211, 1.05, 8.882], [2.439, 6.705, 13.269], [3.071, 0.876, 6.173], [10.462, 2.067, 8.641], [0.97, 7.234, 13.882], [8.887, 7.158, 14.396], [7.422, 6.664, 9.661], [4.527, 2.689, 12.838], [9.199, 5.18, 11.66], [0.165, 1.205, 12.287], [9.972, 7.61, 13.298], [6.86, 9.561, 10.71], [1.106, 8.886, 6.184], [6.828, 2.178, 14.297], [4.436, 5.568, 5.786], [0.708, 10.421, 5.724], [0.426, 2.642, 10.045], [4.964, 9.688, 5.785], [10.241, 6.297, 6.58], [1.336, 2.779, 5.682], [8.879, 10.391, 9.911], [3.591, 6.273, 10.564], [10.285, 9.822, 10.482], [3.447, 2.184, 11.74], [0.24, 10.086, 12.025], [2.602, 5.979, 11.836], [9.47, 5.043, 10.07], [2.011, 4.146, 6.314], [7.782, 9.316, 9.34], [1.316, 8.785, 7.811], [4.153, 4.334, 8.266], [4.156, 8.746, 15.356], [5.995, 3.208, 6.257], [0.04, 7.7, 5.802], [4.352, 5.691, 7.407], [9.888, 6.593, 12.05], [9.761, 9.18, 12.984], [7.597, 3.036, 6.151], [9.241, 5.176, 5.912], [2.976, 10.203, 9.388], [0.5, 2.685, 11.664], [6.731, 6.68, 11.123], [9.753, 3.099, 7.623], [6.882, 8.232, 11.648], [5.626, 4.54, 5.392], [3.855, 8.33, 7.706], [4.02, 8.399, 6.076], [4.667, 7.1, 5.34], [5.421, 1.825, 5.653], [1.115, 1.322, 7.832], [5.376, 10.113, 10.405], [2.792, 3.655, 7.667], [5.012, 0.698, 8.003], [2.661, 8.774, 8.728], [3.067, 4.83, 5.272], [2.074, 3.04, 11.913], [8.626, 5.834, 8.968], [7.588, 0.281, 22.087], [5.854, 0.341, 24.071], [2.272, 2.078, 27.727], [10.394, 5.146, 21.776], [3.829, 8.377, 19.748], [2.02, 5.716, 23.802], [7.522, 8.475, 27.3], [2.271, 5.889, 26.204], [0.522, 8.476, 27.302], [0.522, 3.225, 27.302], [7.522, 7.002, 25.912], [0.996, 3.835, 19.258], [0.521, 9.727, 25.717], [9.293, 3.027, 23.888], [0.523, 1.754, 25.912], [5.773, 7.33, 27.726], [0.522, 4.477, 25.719], [5.937, 6.793, 22.291], [9.27, 9.769, 27.673], [2.248, 1.455, 20.22], [2.251, 0.359, 24.044], [7.58, 5.607, 22.187], [9.271, 2.078, 27.726], [9.287, 0.307, 24.064], [4.023, 8.475, 27.303], [7.521, 1.753, 25.912], [5.997, 1.536, 22.285], [5.771, 5.889, 26.204], [4.033, 5.997, 22.513], [8.927, 4.752, 19.339], [5.858, 5.559, 24.083], [5.735, 8.333, 23.638], [2.272, 7.329, 27.728], [0.536, 2.802, 22.077], [5.771, 0.64, 26.201], [9.272, 7.328, 27.727], [4.075, 0.684, 22.246], [3.374, 3.505, 21.563], [4.02, 4.475, 25.721], [0.523, 9.448, 23.644], [7.521, 9.726, 25.716], [4.08, 9.672, 23.607], [4.02, 9.725, 25.719], [2.01, 9.162, 19.491], [2.269, 9.77, 27.676], [2.271, 0.64, 26.202], [0.522, 7.003, 25.913], [9.272, 0.64, 26.201], [5.772, 2.079, 27.727], [5.771, 4.521, 27.678], [7.59, 8.093, 21.966], [9.278, 8.308, 23.814], [7.522, 3.225, 27.302], [4.022, 1.753, 25.913], [0.671, 7.738, 22.305], [4.021, 7.002, 25.916], [7.52, 4.476, 25.719], [2.269, 4.52, 27.679], [7.522, 4.194, 23.626], [9.272, 5.889, 26.203], [7.561, 9.446, 23.599], [2.468, 6.812, 20.654], [2.891, 0.533, 17.495], [2.17, 1.596, 22.267], [3.953, 4.275, 23.613], [9.271, 4.518, 27.675], [3.8, 8.443, 21.884], [9.286, 1.606, 22.31], [5.772, 9.771, 27.675], [0.443, 4.183, 23.576], [9.262, 6.83, 22.352], [4.022, 3.224, 27.303], [4.441, 2.54, 18.238], [2.02, 4.748, 16.877], [4.356, 3.275, 15.471], [7.689, 7.931, 19.717], [5.157, 0.986, 16.125], [8.599, 7.495, 16.246], [2.316, 3.101, 23.819], [6.342, 4.196, 17.215], [10.094, 3.874, 20.206], [5.471, 2.193, 20.438], [4.027, 7.625, 17.947], [8.928, 9.112, 16.36], [1.64, 9.325, 12.255], [3.072, 0.662, 12.096], [9.31, 5.586, 24.085], [5.204, 1.873, 14.452], [4.696, 4.352, 16.959], [7.867, 9.571, 19.517], [4.84, 0.173, 13.706], [6.787, 1.201, 18.282], [5.138, 7.982, 16.511], [3.474, 7.957, 13.177], [2.424, 8.377, 23.859], [5.9, 9.334, 17.313], [7.583, 5.502, 11.932], [0.163, 4.286, 14.965], [4.651, 10.172, 19.359], [1.11, 5.489, 15.652], [2.639, 5.652, 14.478], [5.196, 0.833, 17.98], [9.37, 2.192, 20.346], [5.55, 4.828, 20.786], [0.523, 0.242, 22.125], [7.579, 2.808, 22.168], [0.191, 0.554, 18.299], [5.549, 3.077, 23.562], [1.777, 0.361, 18.832], [6.766, 7.363, 15.74], [3.15, 9.808, 13.408], [4.634, 5.96, 16.242], [4.483, 3.671, 20.108], [2.183, 10.335, 14.66], [10.289, 6.634, 16.501], [7.883, 0.261, 11.206], [2.433, 7.089, 22.389], [5.846, 7.519, 20.236], [9.251, 7.32, 20.318], [3.977, 4.803, 18.706]]}, "structure_after_r2SCAN": {"cell_angstrom": [10.5, 10.5, 33.0], "elements": "O O O O O Si O Si O O O O Si O Si O Si O Si O O O O Si O Si Si Si O Si O O O Si O Si Si O Si Si O O Si O O Si O Si O O O O O O O Si Si O O O O Si O O O O O O Si O O Si O O O O Hf O Hf Hf Hf Hf O O O O O O O Hf O O O O O O Hf O Hf Hf O O O O O O Hf O O O O Hf O Hf O O O Hf O Hf O O O O Hf O O O O O Hf Hf Hf O O Hf Hf O O Hf O Hf Hf Hf O O O Mo O Mo O O Mo O O O O O O Mo Mo O O O Mo O O O O O O Mo O Mo O O O O O O Mo O Mo O Mo O O O Mo O O O", "tags": "111010001010100110011111111010010001111111010010001100111010000001000010112111222221212221211121221211112122112121212222221122122212111112112112111111111111111111111111111111111111111111111111", "positions_angstrom": [[4.13, 1.99, 10.252], [2.874, 7.526, 9.82], [5.219, 6.522, 11.034], [7.817, 4.798, 8.038], [10.021, 3.826, 12.218], [1.522, 1.25, 6.287], [5.402, 3.393, 7.781], [4.64, 0.647, 6.418], [9.056, 7.375, 18.379], [2.52, 8.545, 5.467], [3.816, 4.865, 9.756], [1.077, 5.396, 6.768], [4.403, 0.539, 9.508], [9.558, 6.74, 7.999], [8.636, 4.002, 6.882], [9.237, 1.045, 8.933], [2.803, 6.781, 13.338], [3.071, 0.876, 6.173], [10.462, 2.067, 8.641], [1.331, 7.25, 13.839], [9.402, 7.032, 14.585], [7.463, 6.696, 9.667], [4.633, 2.75, 12.906], [9.298, 5.198, 11.677], [0.291, 1.2, 12.293], [10.305, 7.546, 13.354], [6.904, 9.586, 10.731], [1.106, 8.886, 6.184], [7.138, 2.244, 13.799], [4.436, 5.568, 5.786], [0.708, 10.421, 5.724], [0.478, 2.637, 10.039], [4.964, 9.688, 5.785], [10.241, 6.297, 6.58], [1.336, 2.779, 5.682], [8.942, 10.383, 9.971], [3.681, 6.296, 10.553], [10.348, 9.806, 10.538], [3.55, 2.275, 11.786], [0.378, 10.073, 12.06], [2.834, 6.025, 11.92], [9.494, 5.073, 10.076], [2.011, 4.146, 6.314], [7.836, 9.33, 9.378], [1.316, 8.785, 7.811], [4.153, 4.334, 8.266], [4.848, 8.54, 15.595], [5.995, 3.208, 6.257], [0.04, 7.7, 5.802], [4.352, 5.691, 7.407], [10.072, 6.55, 12.11], [9.984, 9.109, 13.049], [7.597, 3.036, 6.151], [9.241, 5.176, 5.912], [3.005, 10.198, 9.406], [0.582, 2.69, 11.658], [6.815, 6.717, 11.141], [9.753, 3.099, 7.623], [6.929, 8.264, 11.675], [5.626, 4.54, 5.392], [3.855, 8.33, 7.706], [4.02, 8.399, 6.076], [4.667, 7.1, 5.34], [5.421, 1.825, 5.653], [1.115, 1.322, 7.832], [5.42, 10.14, 10.422], [2.792, 3.655, 7.667], [5.012, 0.698, 8.003], [2.661, 8.774, 8.728], [3.067, 4.83, 5.272], [2.151, 3.098, 11.903], [8.626, 5.834, 8.968], [9.097, 0.695, 22.394], [7.373, 0.765, 24.378], [3.789, 2.469, 28.05], [11.833, 5.512, 22.096], [5.338, 8.672, 20.106], [3.559, 6.086, 24.128], [9.039, 8.867, 27.623], [3.788, 6.28, 26.528], [2.039, 8.868, 27.626], [2.039, 3.616, 27.626], [9.039, 7.394, 26.235], [2.62, 4.207, 19.727], [2.038, 10.118, 26.041], [10.78, 3.428, 24.191], [2.039, 2.145, 26.236], [7.29, 7.722, 28.05], [2.039, 4.868, 26.043], [7.353, 7.281, 22.74], [10.787, 10.161, 27.997], [3.884, 1.891, 20.498], [3.772, 0.746, 24.369], [8.976, 6.022, 22.494], [10.788, 2.469, 28.049], [10.809, 0.709, 24.379], [5.54, 8.866, 27.627], [9.038, 2.144, 26.235], [7.498, 1.943, 22.557], [7.288, 6.28, 26.528], [5.552, 6.24, 22.719], [10.597, 5.146, 19.47], [7.332, 5.97, 24.423], [7.269, 8.751, 24.112], [3.788, 7.72, 28.052], [2.067, 3.174, 22.425], [7.288, 1.031, 26.525], [10.789, 7.72, 28.051], [5.59, 0.992, 22.55], [5.038, 3.691, 21.937], [5.537, 4.866, 26.044], [2.035, 9.83, 23.954], [9.038, 10.117, 26.04], [5.604, 10.064, 23.946], [5.537, 10.116, 26.042], [3.537, 9.563, 20.113], [3.786, 10.162, 28.0], [3.788, 1.031, 26.526], [2.039, 7.394, 26.236], [10.789, 1.032, 26.524], [7.288, 2.471, 28.05], [7.288, 4.912, 28.002], [9.027, 8.51, 22.297], [10.774, 8.717, 24.105], [9.038, 3.616, 27.626], [5.539, 2.144, 26.237], [2.18, 8.053, 22.695], [5.538, 7.393, 26.239], [9.036, 4.867, 26.042], [3.786, 4.911, 28.003], [9.002, 4.597, 23.926], [10.789, 6.281, 26.527], [9.083, 9.878, 23.921], [3.93, 7.161, 21.028], [4.117, 0.642, 17.761], [3.71, 1.982, 22.586], [5.472, 4.609, 23.919], [10.788, 4.91, 27.999], [5.454, 8.696, 22.27], [10.794, 2.014, 22.612], [7.289, 10.162, 27.999], [1.938, 4.556, 23.907], [10.711, 7.223, 22.661], [5.539, 3.616, 27.627], [5.845, 2.558, 18.391], [2.729, 4.504, 16.996], [5.046, 3.343, 15.59], [9.075, 8.175, 20.019], [6.177, 1.154, 16.037], [9.408, 7.407, 16.441], [3.822, 3.483, 24.158], [7.285, 4.425, 16.999], [11.629, 4.302, 20.513], [6.973, 2.281, 20.624], [5.173, 7.737, 18.38], [9.79, 9.019, 16.361], [1.828, 9.392, 12.255], [3.187, 0.78, 12.22], [10.805, 5.989, 24.39], [5.618, 1.973, 14.403], [5.608, 4.411, 17.06], [9.168, 9.803, 19.687], [4.946, 0.277, 13.873], [8.15, 1.231, 17.959], [5.944, 7.978, 16.74], [3.796, 8.077, 13.243], [3.95, 8.764, 24.16], [6.83, 9.446, 17.164], [7.695, 5.576, 11.969], [0.931, 4.092, 15.016], [6.152, 10.347, 19.411], [1.82, 5.282, 15.801], [3.18, 5.812, 14.586], [6.523, 0.891, 17.86], [10.884, 2.635, 20.673], [6.992, 4.873, 20.569], [2.046, 0.616, 22.432], [9.072, 3.224, 22.454], [1.6, 0.812, 18.921], [7.098, 3.469, 23.902], [3.239, 0.659, 19.268], [7.555, 7.104, 16.242], [3.316, 9.878, 13.43], [5.214, 6.004, 16.444], [5.872, 3.666, 20.236], [2.409, 10.168, 14.796], [11.044, 6.464, 16.6], [7.942, 0.258, 11.258], [3.955, 7.429, 22.751], [7.272, 7.764, 20.605], [10.682, 7.672, 20.623], [5.089, 4.736, 18.843]]}, "run_times": ["melt and quench of 2 cells with the learned potential PET-MAD, 64 runs (192 atoms): 2,609 to 7,186 s each on 4 vCPUs (AMD EPYC, Intel Xeon).", "r²SCAN relaxation, 127 runs (192 atoms): 134 to 1,825 s each on 16 vCPUs (AMD EPYC, Intel Xeon).", "HSE06 single point, 4 runs (192 atoms): 673 to 874 s each on 16 vCPUs (AMD EPYC)."]}